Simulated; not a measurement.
{"fragment": "C2H5", "formula": "C2H5", "covered_by": "Cl*, 6 in the cell, or 6.0 a nm²", "face": "Rh(111)", "about": "Part of a network of reactions for the thermal atomic layer deposition of Rh on itself. The slab was cut from the crystal at rev-vdW-DF2's lattice (a = 3.811 Å), and is 6.6 Å thick, with its lowest 50% of atoms held. In rev-vdW-DF2's tests of this slab with Cl, CO and an adatom, a finer k-mesh than the energies' moved an energy of adsorption by up to 0.01 eV (0.6%), a wider cell (where the site was the same) by 0.04 eV (2.1%), and more held layers by 0.06 eV (3.0%), where the percentages are of those energies' mean size. The clean slab has no moment in rev-vdW-DF2, but r²SCAN+rVV10 has a magnetic state that is 3 meV an atom lower, which isn't used.", "method": "Plane-wave PAW DFT in our DFT code. rev-vdW-DF2 made the structures and vibrations, from starts that learned potentials proposed, and r²SCAN+rVV10, optB88-vdW and RPBE are single points on those structures. optB88-vdW is close kin to rev-vdW-DF2, so their agreement shows little. RPBE has no dispersion, so it binds large fragments too weakly, to the slab and to each other. A star marks what is adsorbed. Energies are electronic, with no zero-point energy unless they say so. PET-MAD ran with D3 dispersion. The slab is Rh64, with its lowest 32 atoms held, in a cell of 1.01 nm² by 25 Å, with a dipole correction. Its k-mesh is 2×2 shifted for structures and 3×3 shifted for energies, which are extrapolated from a Gaussian smearing of 0.2 eV. Each energy had a search for lower electronic states. rev-vdW-DF2's also tested for a magnet, and the other methods have spin only where it found one. In a bond or a structure the slab's atoms are marked (s) and the layer's (l), and z is from the slab's highest atom under the layer alone. Atoms count as bonded within 1.22 times the sum of their covalent radii plus 0.1 Å, and hollows of different stacking aren't told apart. Wavenumbers are with the slab held still, so by the reduced mass the stretch of a bond to one of its atoms is too low, by up to about half where that atom is much the lighter. The layer is held still too, so the stretch of a heavy atom's bond to one of its light atoms can be several times too low. The layer's copies are spectators, and whatever the equation names is added to them. Every structure has that same count, which stay whole on the slab but are arranged anew, and its energy is taken against the layer alone, as its own search arranged it, which needn't be the lowest way. What is added can squeeze the spectators into the rest of a small cell, which can cost more than on a wide face at this coverage. Only a metal atom that is added, bare or in a complex, may bond to spectators, and not if one of its ligands is their like. Any other bond to one counts as another species, and so as another step. Whether such a layer would form, or last at a process's temperature, isn't tested here.", "the_layer_alone_in_rev-vdW-DF2": {"copies_by_their_bonds": {"Cl to 3 Rh": 4, "Cl to 2 Rh": 2}}, "known_errors": ["Against 9 binding energies of H, O and small molecules on Ru, Rh and Ir, derived from measurements, the mean absolute error was 0.33 eV (29% of the mean size) in rev-vdW-DF2, 0.49 (43%) in r²SCAN+rVV10, 0.33 (29%) in optB88-vdW and 0.29 (25%) in RPBE. In rev-vdW-DF2, all of them were too strong. RPBE's error is mostly that of NH₃ and two alkanes, which it binds too weakly or not at all. In rev-vdW-DF2, 7 differences between them of over 0.2 eV (0.61 on average) were 25% off, and 100% had the right sign. So rev-vdW-DF2 missed our pass mark (0.2 eV and 25%, with differences under 50% off and 85% right in sign). Trends between faces are barely tested. No measured case had a halogen, a precursor or a large ligand, or was on Mo or a compound.", "That check is of clean faces. Among spectators only two values were checked, water's binding among O on Ru and CO's barrier to burning among O on Rh (with 0.44 of a layer, against the measured 0.5), and the mean absolute error was 0.18 eV (20% of the mean size) in rev-vdW-DF2, 0.33 (37%) in r²SCAN+rVV10, 0.18 (21%) in optB88-vdW and 0.27 (30%) in RPBE. These are too few for a pass.", "A lower arrangement may exist. A fragment that is no step's reactant has seldom had such a start.", "Of 161 random states and tops on covered faces, a search twice as long from another seed found one lower by over 0.1 eV for 29 (18%), by 1.12 eV at most, and only a higher one for 25. It found one for 1 of the 2 that had none.", "In 14 random cases with no spin in the narrower cells, VASP's r²SCAN+rVV10 gave the saddles' heights over their two ends within 0.008 eV of this program's on average (1.0% of their mean size), and 0.04 eV at worst."], "search": "The learned potential PET-MAD relaxed 72 starts, and then 32 changes to the lowest. Some were set aside, as it bonded to a spectator (17 starts); it broke up (2 starts). Another learned potential relaxed the lowest again. DFT relaxed 5 of the proposed structures.", "reaction": "2 CH4(g) → C2H5* + 1.5 H2(g)", "its_energy_eV": {"covered": {"rev-vdW-DF2": 1.13, "r²SCAN+rVV10": 1.16, "optB88-vdW": 1.05, "RPBE": 2.08, "range": "1.03 eV, 76% of their mean size (0.11 eV without RPBE)", "signs": "agree"}, "clean": {"rev-vdW-DF2": 0.95, "r²SCAN+rVV10": 0.95, "optB88-vdW": 0.91, "RPBE": 1.75}}, "rise_from_the_clean_face_eV": {"rev-vdW-DF2": 0.18, "r²SCAN+rVV10": 0.21, "optB88-vdW": 0.14, "RPBE": 0.34, "range": "0.20 eV, 92% of their mean size (0.07 eV without RPBE)", "signs": "agree"}, "in_rev-vdW-DF2": {"bonded": "C to 1 Rh", "bonded_on_the_clean_face": "C to 1 Rh", "bonds_to_the_slab_Å": {"C1–Rh(s)": [2.12]}, "own_bonds_Å": {"C1–H2": 1.1, "C1–H3": 1.1, "C1–C4": 1.51, "C4–H5": 1.11, "C4–H6": 1.1, "C4–H7": 1.1}, "bader_charge_e": -0.03, "bader_charges_e": {"C1": -0.11, "H2": 0.01, "H3": 0.01, "C4": 0.02, "H5": 0.01, "H6": 0.01, "H7": 0.01}, "work_function_eV": {"the_layer_alone": 5.45, "with_it": 5.33}, "wavenumbers_cm-1": "116 129 167 204 229 397 595 879 912 992 1112 1205 1343 1377 1417 1435 2895 2937 2991 3004 3051", "to_the_nearest_spectators_Å": ["H7–Cl(l) 2.57", "H6–Cl(l) 2.64", "H3–Cl(l) 2.87"], "structure_Å": "C1 0.00 0.00 2.23; H2 -1.04 -0.32 2.38; H3 0.66 -0.86 2.40; C4 0.36 1.15 3.14; H5 0.21 0.81 4.18; H6 -0.29 2.03 2.99; H7 1.40 1.46 3.04; Rh(s) 0.12 0.24 0.12; Cl(l) 3.73 1.29 1.97; Cl(l) -2.63 2.69 1.98; Cl(l) -0.69 -3.37 1.98"}, "run_times": ["a search for a fragment's layers with the learned potential PET-MAD (80 atoms): 1,320 s on 16 vCPUs (AMD EPYC).", "anneals by molecular dynamics, and relaxations with a learned potential, and not DFT (70 atoms): 82 s on one shared H100.", "relaxations with a learned potential, and not DFT, 2 runs (70 to 77 atoms): 1 s each on one shared H100.", "rev-vdW-DF2 relaxation of a slab in our DFT code, 9 runs (70 to 77 atoms): 43 to 331 s each on 16 vCPUs (AMD EPYC, Intel Xeon).", "rev-vdW-DF2 single point on a slab in our DFT code, with a search for lower electronic states, 4 runs (70 to 77 atoms): 23 to 310 s each on 16 vCPUs (AMD EPYC).", "a search for a fragment's poses with the learned potential PET-MAD (71 atoms): 127 s on 16 vCPUs (AMD EPYC).", "a search for a fragment's poses among spectators with the learned potential PET-MAD (77 atoms): 273 s on 16 vCPUs (AMD EPYC).", "r²SCAN+rVV10 single point on a slab in our DFT code, with a search for lower electronic states, 2 runs (70 to 77 atoms): 138 to 192 s each on 16 vCPUs (AMD EPYC, Intel Xeon).", "optB88-vdW single point on a slab in our DFT code, with a search for lower electronic states, 2 runs (70 to 77 atoms): 42 to 251 s each on 16 vCPUs (AMD EPYC, Intel Xeon).", "RPBE single point on a slab in our DFT code, with a search for lower electronic states, 2 runs (70 to 77 atoms): 34 to 110 s each on 16 vCPUs (AMD EPYC, Intel Xeon).", "rev-vdW-DF2 force constants of an adsorbate by finite differences in our DFT code, 2 runs (77 atoms): 398 to 403 s each on 16 vCPUs (AMD EPYC)."]}